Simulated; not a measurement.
{"formula": "CrTe2", "space_group": "Cmce", "property": "band gap", "method": {"name": "HSE06, without phonons or spin–orbit coupling", "program": "dft", "known_error": "In our tests HSE06 left no gap in two magnets that are measured to have one of about 1 eV or more."}, "notes": ["The calculation keeps the crystal's symmetry, so it could miss a gap that needs orbitals or charges to order, or atoms to pair.", "The remaining notes are on the crystal's structure and ground state.", "r²SCAN+rVV10 can give a metal moments that are too large, or that the real one lacks, and can choose the wrong order.", "r²SCAN's large moments on Cr made several metals' volumes over 5% too large in our tests."], "caution": "The crystal's structure or ground state is in some doubt; see the notes after the results.", "values": {"band_gap_eV": 0.0}, "structure": {"cell": {"a": 3.831, "b": 6.601, "c": 12.615}, "sites": [["Cr", "4a", 0, 0, 0], ["Te", "8f", 0, 0.1663, 0.3769]], "relaxed_in": "r²SCAN+rVV10", "starting_structure": "a calculated one from the Alexandria database"}, "ground_state": {"method": "r²SCAN+rVV10", "program": "dft", "energy_above_hull_meV_per_atom": 33, "band_gap_eV": 0.0, "band_gap_with_spin_orbit_eV": 0.0, "magnetic_order": "ferromagnetic", "kind_of_order_is_decided_in_this_method": false}, "notes_on_the_results": {"notes": ["Neither spin has a gap at the Fermi level in HSE06.", "The remaining notes are on the crystal's structure and ground state.", "Another structure of this formula, one from the Materials Project in space group P-3m1, lies 15 meV per atom below the crystal.", "The magnetic order is undecided, since the lowest states are too close to rank with confidence."]}, "run_times": {"this_property": ["HSE06 single point with band energies, 2 runs (6 atoms, 96 k-points, bands at 5 k-points, spin-polarised): 38 to 46 s each on 16 vCPUs (AMD EPYC).", "PBEsol+U single point, 6 runs (6 atoms, 16 k-points, spin-polarised): 6 to 8 s each on 4 vCPUs (AMD EPYC), summing to 43 s.", "PBEsol+U search for the lowest filling of the orbitals (6 atoms, 16 k-points, spin-polarised, light settings): 35 s on 4 vCPUs (AMD EPYC).", "Together these used 28 vCPU-minutes."]}}